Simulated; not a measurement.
{"formula": "VMo2", "space_group": "Cmcm", "property": "relaxed structure and formation energy", "method": {"name": "r²SCAN", "program": "dft", "known_error": "On alloys and other crystals with few anions or none in our tests, it missed measured formation enthalpies by 0.05 eV per atom and volumes by 1.5% on average. Its competing phases and elements may have used any of our builds. Put on one zero, their energies agreed within 0.13 meV per atom in nine of ten, but about one magnetic run in fifty ended in another state."}, "notes": ["A learned potential took the relaxation's first steps, and DFT finished it. No distortion of lower symmetry was looked for, except any that an order of spins or orbitals brings, so the crystal may be unstable against one.", "The hull is built from a list of measured and predicted phases of these elements, in the same method. Most of those were relaxed by a learned potential and then loosely by DFT, which in a few left the potential's cell as it was.", "In our tests the cohesive energies of 22 transition metals missed by 0.4 eV per atom on average, and a compound carries its elements' errors in proportion.", "The states at the Fermi level are averaged over about 0.1 eV.", "A label such as Mo1 counts that element's sites, in the structure's order.", "The formation energy is relative to bcc V and bcc Mo."], "structure": {"cell": {"a": 3.094, "b": 13.121, "c": 4.368}, "sites": [["V", "4c", 0, 0.0814, 0.25], ["Mo", "4c", 0, 0.4179, 0.25], ["Mo", "4c", 0, 0.7507, 0.25]], "relaxed_in": "r²SCAN", "before_relaxation": {"source": "a calculated one from the Alexandria database", "space_group": "Cmcm", "cell": {"a": 3.112, "b": 13.155, "c": 4.397}, "sites": [["V", "4c", 0, 0.0815, 0.25], ["Mo", "4c", 0, 0.4181, 0.25], ["Mo", "4c", 0, 0.7503, 0.25]]}}, "values": {"formation_energy_eV_per_atom": -0.121, "energy_above_hull_meV_per_atom": 9, "cohesive_energy_eV_per_atom": 5.43, "band_gap_eV": 0.0, "states_at_fermi_level_per_eV_per_atom": 0.52, "unenhanced_sommerfeld_coefficient_mJ_per_K2_per_mol_of_atoms": 1.23, "density_g_per_cm3": 9.1, "volume_Å3_per_atom": 14.78, "magnetic_order": "none", "dimensions_of_bonding": 3, "is_polar": false, "nearest_neighbours_Å": {"V–Mo": 2.65, "Mo–Mo": 2.68}, "neighbours": {"V": "10 Mo (8 at 2.65 to 2.71 and 2 at 3.10 Å) and 4 V (2 at 3.06 and 2 at 3.09 Å)", "Mo1": "6 V (2 at 2.65 and 4 at 2.68 Å) and 8 Mo (2 at 2.68 and 6 at 3.07 to 3.11 Å)", "Mo2": "10 Mo (6 at 2.68, 2 at 3.09 and 2 at 3.11 Å) and 4 V (2 at 2.71 and 2 at 3.10 Å)"}, "lowest_mixture_of_other_formulas": [{"formula": "V2Mo5", "space_group": "C2/m", "share_of_atoms": 0.583, "formation_energy_eV_per_atom": -0.115, "structure_is_from": "Alexandria"}, {"formula": "V2Mo3", "space_group": "R-3m", "share_of_atoms": 0.417, "formation_energy_eV_per_atom": -0.137, "structure_is_from": "Alexandria"}], "energy_above_that_mixture_meV_per_atom": 2}, "notes_on_the_results": {"notes": ["The crystal lies 9 meV per atom above another structure of this formula, one from Alexandria in space group I4/mmm. That structure has a formation energy of −0.131 eV per atom and 14.8 Å³ per atom, and is listed with 3 atoms in its primitive cell. On its own mesh of k-points, that structure's gap is zero in r²SCAN.", "No lower state came from starting with parallel or opposed spins."]}, "run_times": {"relaxation_and_ground_state": ["The learned potential PET-OMat, first guess at the structure, which DFT may not use (6 atoms): 8 s on 4 vCPUs (Intel Xeon).", "r²SCAN single point, 9 runs: from 7 s (6 atoms, 144 k-points, spin-polarised) to 22 s (12 atoms, 200 k-points, spin-polarised, light settings) on 4 vCPUs, summing to 1.9 min.", "r²SCAN single point, 3 runs (12 atoms, spin-polarised, light settings): from 10 s (200 k-points) to 16 s (180 k-points) on 16 vCPUs (Intel Xeon), summing to 40 s.", "r²SCAN relaxation (6 atoms, 450 k-points, 6 steps): 14 s on 4 vCPUs (AMD EPYC).", "r²SCAN relaxation (6 atoms, 972 k-points, 6 steps): 7 s on 16 vCPUs (AMD EPYC).", "r²SCAN single point with band energies (6 atoms, 560 k-points, bands at 375 k-points): 8 s on 16 vCPUs (Intel Xeon).", "Together these used 24 vCPU-minutes."]}}